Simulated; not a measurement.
{"formula": "PbInNpCl6", "space_group": "P-31c", "property": "orbital make-up of the electronic states", "method": {"name": "r²SCAN+U (U = 1 eV on Np), with Löwdin's projections of the states", "program": "dft", "known_error": "We haven't tested it with a U on an f shell, and without a U another choice of orbitals often changes a share by 10 to 60% of itself, and typically moves a centre by 0.1 eV, or by 0.3 for an early metal's d and 0.7 for a metal's p."}, "notes": ["The DFT code projects the states on free atoms' orbitals, made orthogonal by Löwdin's method, and our own script averages over energy, so counts and shares are approximate.", "A shell's centre is the mean energy of the middle 80% of its filled states, over all its element's atoms, and its marks are the means around their 10% and 90% points. Its count includes its share of the bonds, so a formally empty shell has one too.", "Energies are from the valence-band top, and states are counted down to −12 eV, or −17 for Pb 6s, Pb 6p, In 5s, In 5p, Np 6d and Cl 3p. A shell may have gaps between its marks, so its centre is a mean and needn't be a level. Weight in a distant band can pull a mark far out, and the centre too.", "The U lowers the filled states of the shell that it acts on and raises the empty ones, so these figures depend on its size.", "In reality the 5f states of Np are much changed by spin–orbit coupling and by correlation, which are left out, so their figures are only a rough guide.", "The shares of the highest filled and the lowest empty state are means over any states that are degenerate with them. Those within 0.3 eV can differ, since a flatter band nearby can outweigh that state.", "The rest of the states lies in shells that aren't named, such as most elements' outer s, or in no orbital, as between the atoms. Most metals' empty p shells aren't projected on, so their neighbours' counts and shares take in part of that weight.", "The d shell of Np is wide enough to take in part of the neighbours' states, so its weight in the filled states can be too high.", "These states are calculated without spin–orbit coupling, which would split In 5p and Pb 6p.", "The remaining notes are on the crystal's structure and ground state.", "The ground state's moments on neptunium are the spins alone, without the orbital moments that spin–orbit coupling brings. The real moments on neptunium, and their order, may be quite different, or they may vanish.", "With spin–orbit coupling a gap in r²SCAN+U is usually too narrow, so it needn't be nearer the real one than the gap without.", "r²SCAN+U can choose the wrong magnetic order, or give one to a crystal that really has none."], "caution": "The crystal's structure or ground state is in some doubt; see the notes after the results.", "structure": {"cell": {"a": 7.4, "c": 13.184}, "sites": [["Pb", "2c", "1/3", "2/3", 0.25], ["In", "2b", 0, 0, 0], ["Np", "2d", "2/3", "1/3", 0.25], ["Cl", "12i", 0.0144, 0.3727, 0.6308]], "relaxed_in": "r²SCAN+U (U = 1 eV on Np)", "starting_structure": "a calculated one from the Alexandria database"}, "values": {"filled_shells": {"Pb 6s": {"electrons_per_atom": 2.0, "centre_eV": -7.27, "lower_mark_eV": -8.6, "upper_mark_eV": -1.9}, "Pb 6p": {"electrons_per_atom": 1.2, "centre_eV": null, "lower_mark_eV": null, "upper_mark_eV": -3.3}, "In 5s": {"electrons_per_atom": 2.0, "centre_eV": -2.58, "lower_mark_eV": -4.8, "upper_mark_eV": -1.1}, "In 5p": {"electrons_per_atom": 0.6, "centre_eV": null, "lower_mark_eV": null, "upper_mark_eV": -2.8}, "Np 6d": {"electrons_per_atom": 1.6, "centre_eV": null, "lower_mark_eV": null, "upper_mark_eV": -2.6}, "Np 5f": {"electrons_per_atom": 4.2, "centre_eV": -0.36, "lower_mark_eV": -2.1, "upper_mark_eV": -0.1}, "Cl 3p": {"electrons_per_atom": 5.4, "centre_eV": -3.26, "lower_mark_eV": -4.3, "upper_mark_eV": -2.3}}, "shares_within_0.3_eV_of_the_valence_band_top_percent": {"Np 5f": 88, "Cl 3p": 10, "In 5s": 1, "the rest": 1}, "shares_within_0.3_eV_of_the_conduction_band_bottom_percent": {"Np 5f": 93, "Cl 3p": 3, "In 5p": 1, "Pb 6p": 1, "the rest": 2}, "shares_of_the_highest_filled_state_percent": {"Np 5f": 77, "Cl 3p": 16, "In 5s": 6, "the rest": 1}, "shares_of_the_lowest_empty_state_percent": {"Np 5f": 81, "Pb 6p": 7, "In 5p": 6, "Cl 3p": 3, "the rest": 2}, "other_spins_edge_below_the_valence_band_top_eV": 0.91, "other_spins_edge_above_the_conduction_band_bottom_eV": 0.39, "top_and_bottom_have_opposite_spins": false}, "ground_state": {"method": "r²SCAN+U", "program": "dft", "energy_above_hull_meV_per_atom": 62, "magnetic_order": "ferromagnetic", "kind_of_order_is_decided_in_this_method": false}, "notes_on_the_results": {"notes": ["Part of Pb 6p lies far down, among the s bands, which pull its lower mark down to −15.3 eV, and can pull its centre too, which comes out at −5.33 eV, so neither is given as a value.", "Part of In 5p lies far down, among the s bands, which pull its lower mark down to −15.4 eV, and can pull its centre too, which comes out at −5.53 eV, so neither is given as a value.", "Part of Np 6d lies far down, among the s bands, which pull its lower mark down to −15.5 eV, and can pull its centre too, which comes out at −5.73 eV, so neither is given as a value.", "The remaining notes are on the crystal's structure and ground state.", "The magnetic order is undecided, since the lowest states are too close to rank with confidence. The spins lie 7.4 Å or more apart and hardly couple, so they would be paramagnetic at all but the lowest temperatures.", "The gap depends on the order: in r²SCAN+U and on the same k-points, another state, with opposed spins and no net moment, has a gap that is 0.07 eV wider.", "The electrons with a U may settle in several states, and this is the lowest that a search found in this cell."]}, "run_times": {"this_property": ["r²SCAN+U single point with density of states (18 atoms, 48 k-points, 405-point k-mesh for the density of states, spin-polarised): 2.3 min on 16 vCPUs (Intel Xeon)."]}}